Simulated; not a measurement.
{"fragment": "MoOCl2", "formula": "MoOCl2", "covered_by": "O*, 7 in the cell, or 6.2 a nm²", "face": "Mo(110)", "about": "Part of a network of reactions for the thermal atomic layer deposition of Mo on itself. The slab was cut from the crystal at rev-vdW-DF2's lattice (a = 3.149 Å), and is 6.7 Å thick, with its lowest 50% of atoms held. In rev-vdW-DF2's tests of this slab with Cl, CO and an adatom, a finer k-mesh than the energies' moved an energy of adsorption by up to 0.03 eV (1.5%), a wider cell (where the site was the same) by 0.02 eV (0.8%), and more held layers by 0.02 eV (0.9%), where the percentages are of those energies' mean size. ", "method": "Plane-wave PAW DFT in our DFT code. rev-vdW-DF2 made the structures and vibrations, from starts that learned potentials proposed, and r²SCAN+rVV10, optB88-vdW and RPBE are single points on those structures. optB88-vdW is close kin to rev-vdW-DF2, so their agreement shows little. RPBE has no dispersion, so it binds large fragments too weakly, to the slab and to each other. A star marks what is adsorbed. Energies are electronic, with no zero-point energy unless they say so. PET-MAD ran with D3 dispersion. The slab is Mo64, with its lowest 32 atoms held, in a cell of 1.12 nm² by 22.5 Å, with a dipole correction. Its k-mesh is 2×2 shifted for structures and 3×3 for energies, which are extrapolated from a Gaussian smearing of 0.2 eV. Each energy had a search for lower electronic states. rev-vdW-DF2's also tested for a magnet, and the other methods have spin only where it found one. In a bond or a structure the slab's atoms are marked (s) and the layer's (l), and z is from the slab's highest atom under the layer alone. Atoms count as bonded within 1.22 times the sum of their covalent radii plus 0.1 Å, and hollows of different stacking aren't told apart. Wavenumbers are with the slab held still, so by the reduced mass the stretch of a bond to one of its atoms is too low, by up to about half where that atom is much the lighter. The layer is held still too, so the stretch of a heavy atom's bond to one of its light atoms can be several times too low. The layer's copies are spectators, and whatever the equation names is added to them. Every structure has that same count, which stay whole on the slab but are arranged anew, and its energy is taken against the layer alone, as its own search arranged it, which needn't be the lowest way. What is added can squeeze the spectators into the rest of a small cell, which can cost more than on a wide face at this coverage. Only a metal atom that is added, bare or in a complex, may bond to spectators, and not if one of its ligands is their like. Any other bond to one counts as another species, and so as another step. Whether such a layer would form, or last at a process's temperature, isn't tested here.", "the_layer_alone_in_rev-vdW-DF2": {"copies_by_their_bonds": {"O to 3 Mo": 7}}, "known_errors": ["Against 9 binding energies of H, O and small molecules on Ru, Rh and Ir, derived from measurements, the mean absolute error was 0.33 eV (29% of the mean size) in rev-vdW-DF2, 0.49 (43%) in r²SCAN+rVV10, 0.33 (29%) in optB88-vdW and 0.29 (25%) in RPBE. In rev-vdW-DF2, all of them were too strong. RPBE's error is mostly that of NH₃ and two alkanes, which it binds too weakly or not at all. In rev-vdW-DF2, 7 differences between them of over 0.2 eV (0.61 on average) were 25% off, and 100% had the right sign. So rev-vdW-DF2 missed our pass mark (0.2 eV and 25%, with differences under 50% off and 85% right in sign). Trends between faces are barely tested. No measured case had a halogen, a precursor or a large ligand, or was on Mo or a compound.", "In all 26 whole reactions that were checked against tabulated enthalpies (of metal halides, carbonyls and RuO₄), all four methods put the way from the gaseous precursor to the film too far uphill, by a mean 1.6 to 1.9 eV a molecule (47% to 57% of the mean size). Their spread doesn't show this error, and how it's shared among the steps is unknown.", "That check is of clean faces. Among spectators only two values were checked, water's binding among O on Ru and CO's barrier to burning among O on Rh (with 0.44 of a layer, against the measured 0.5), and the mean absolute error was 0.18 eV (20% of the mean size) in rev-vdW-DF2, 0.33 (37%) in r²SCAN+rVV10, 0.18 (21%) in optB88-vdW and 0.27 (30%) in RPBE. These are too few for a pass.", "A lower arrangement may exist. A fragment that is no step's reactant has seldom had such a start.", "Of 161 random states and tops on covered faces, a search twice as long from another seed found one lower by over 0.1 eV for 29 (18%), by 1.12 eV at most, and only a higher one for 25. It found one for 1 of the 2 that had none.", "In 14 random cases with no spin in the narrower cells, VASP's r²SCAN+rVV10 gave the saddles' heights over their two ends within 0.008 eV of this program's on average (1.0% of their mean size), and 0.04 eV at worst."], "search": "The learned potential PET-MAD relaxed 56 starts, and then 32 changes to the lowest. Some were set aside, as it bonded to a spectator (9 starts); it broke up (5 starts). Another learned potential relaxed the lowest again. DFT relaxed 5 of the proposed structures.", "reaction": "MoOCl2(g) → MoOCl2*", "its_energy_eV": {"covered": {"rev-vdW-DF2": -3.93, "r²SCAN+rVV10": -4.06, "optB88-vdW": -3.77, "RPBE": -1.97, "range": "2.09 eV, 61% of their mean size (0.29 eV without RPBE)", "signs": "agree"}, "clean": {"rev-vdW-DF2": -5.08, "r²SCAN+rVV10": -5.24, "optB88-vdW": -5.03, "RPBE": -3.32}}, "rise_from_the_clean_face_eV": {"rev-vdW-DF2": 1.15, "r²SCAN+rVV10": 1.19, "optB88-vdW": 1.27, "RPBE": 1.35, "range": "0.20 eV, 16% of their mean size (0.12 eV without RPBE)", "signs": "agree"}, "in_rev-vdW-DF2": {"bonded": "Mo to 4 Mo; Cl to 1 Mo; Cl to 2 Mo; O to 2 Mo", "bonded_on_the_clean_face": "Mo to 4 Mo; Cl to 1 Mo (×2); O to 3 Mo", "bonds_to_the_slab_Å": {"Mo1–Mo(s)": [2.43, 2.56, 2.84, 3.03], "Cl2–Mo(s)": [2.53], "Cl3–Mo(s)": [2.57, 2.64], "O4–Mo(s)": [2.11, 2.16]}, "own_bonds_Å": {"Mo1–Cl2": 2.42, "Mo1–Cl3": 2.73, "Mo1–O4": 1.92}, "bader_charge_e": -1.35, "bader_charges_e": {"Mo1": 0.81, "Cl2": -0.55, "Cl3": -0.56, "O4": -1.05}, "work_function_eV": {"the_layer_alone": 5.21, "with_it": 5.14}, "wavenumbers_cm-1": "71 82 101 129 153 177 208 213 277 288 375 575", "to_the_nearest_spectators_Å": ["Cl3–O(l) 3.17", "Cl3–O(l) 3.28", "Mo1–O(l) 3.55"], "structure_Å": "Mo1 0.00 0.00 1.83; Cl2 1.74 -1.53 2.53; Cl3 2.11 1.72 2.07; O4 -1.90 -0.19 1.61; Mo(s) 1.62 -1.44 0.00; Mo(s) 0.72 1.24 -0.13; Mo(s) -1.11 -1.45 0.04; Mo(s) -2.11 1.14 -0.01; Mo(s) 3.41 1.22 -0.09; O(l) 4.78 0.31 1.12; O(l) 1.27 4.75 1.15; O(l) -1.57 -3.11 1.17"}, "doubts": ["Some of these results are doubtful; see the notes after them."], "notes_on_the_results": {"doubts": ["In rev-vdW-DF2 3 of 5 starts of MoOCl2* didn't stay as they were. The lowest of those became MoOCl* + Cl*, 0.40 eV below the given state, which may be short-lived.", "In rev-vdW-DF2 2 of 5 starts of MoOCl2* on the clean face didn't stay as they were. The lowest of those became MoOCl* + Cl*, 0.54 eV below the given state, which may be short-lived."]}, "run_times": ["a search for a fragment's layers with the learned potential PET-MAD (89 atoms): 1,288 s on 16 vCPUs (AMD EPYC).", "anneals by molecular dynamics, and relaxations with a learned potential, and not DFT (71 atoms): 128 s on one shared H100.", "relaxations with a learned potential, and not DFT, 2 runs (71 to 75 atoms): 1 s each on one shared H100.", "rev-vdW-DF2 relaxation of a slab in our DFT code, 10 runs (71 to 75 atoms): 40 to 484 s each on 16 vCPUs (AMD EPYC, Intel Xeon).", "rev-vdW-DF2 single point on a slab in our DFT code, with a search for lower electronic states, 3 runs (71 to 75 atoms): 17 to 243 s each on 16 vCPUs (AMD EPYC).", "a search for a fragment's poses with the learned potential PET-MAD (68 atoms): 163 s on 16 vCPUs (AMD EPYC).", "a search for a fragment's poses among spectators with the learned potential PET-MAD (75 atoms): 224 s on 16 vCPUs (Intel Xeon).", "r²SCAN+rVV10 single point on a slab in our DFT code, with a search for lower electronic states, 2 runs (71 to 75 atoms): 104 to 136 s each on 16 vCPUs (AMD EPYC).", "optB88-vdW single point on a slab in our DFT code, with a search for lower electronic states, 2 runs (71 to 75 atoms): 49 to 52 s each on 16 vCPUs (AMD EPYC).", "RPBE single point on a slab in our DFT code, with a search for lower electronic states, 2 runs (71 to 75 atoms): 34 to 130 s each on 16 vCPUs (AMD EPYC, Intel Xeon).", "rev-vdW-DF2 force constants of an adsorbate by finite differences in our DFT code (75 atoms): 420 s on 16 vCPUs (Intel Xeon)."]}